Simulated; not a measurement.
{"defect": "a vacancy of C", "place": "5.6 Å into the 4H-SiC from interface 1, 4H-SiC(1-100) under SiO₂", "stack": "SiO₂ on 4H-SiC(1-100)", "series": ["the C vacancy in a stack of SiO₂ on 4H-SiC(1-100), by its depth at interface 1, 4H-SiC(1-100) under SiO₂"], "model": "The clean cell has 265 atoms and is 12.3 × 10.1 Å in the plane. It repeats 13 Å of 4H-SiC and 12 Å of amorphous SiO₂, with no vacuum. In the plane the 4H-SiC has r²SCAN's lattice constant (a = 3.078 Å). The film is one small, fully bonded network of about 2.2 g/cm³, which stands in for the glass. Interface 1 has seven Si–O, four C–Si and three C–O bonds to the film. Interface 2 has seven Si–O, five C–Si and two C–O bonds to the film. The cell is one of 48 networks that were annealed by switching bonds under a model of springs, with four H atoms on chosen sorts of site. The learned potential PET-MAD relaxed the lowest, and r²SCAN chose among eight for a low energy, a clean gap, a small field in the channel and a usual density. The cell was aged until 47 anneals and pushes with PET-MAD proposed nothing that r²SCAN put 0.01 eV lower. r²SCAN then relaxed its atoms and its period. A real interface has many local structures, and this is only one.", "method": "Plane-wave PAW DFT in our DFT code, with waves that fade out about a cutoff of 510 eV and end at 561, the one k-point (¼, ¼, ¼) and 0.01 eV of Gaussian smearing. The meta-GGA r²SCAN and the screened hybrid HSE06 each relaxed all the atoms, at a fixed lattice. The learned potential PET-MAD, which knows no charge, relaxed 78 starts near this site and proposed 28 forms. Rough neutral single points, and then the relaxed states' orbitals, suggested which charges could be stable with the Fermi level between about -0.2 and 3.4 eV on HSE06's scale below. No charge past ±4 was tried, nor past ±2 in a cell that differs from the clean one only by an O atom or an added H. r²SCAN relaxed the likeliest forms, and some that were built by rule, with the charge +4, +3, +2, +1, 0, −1, −2, −3 or −4. In each charge that it held, it also relaxed any new form among the lowest two that another learned potential found from those forms and 32 or more distortions. That search had two rounds, whose starts and forms are counted together, repeats included. The second had more and other distortions, and handed up to twice as many forms to r²SCAN. HSE06 relaxed the lowest of them and further starts, with the charge +2, +1, 0, −1 or −2. Each charge's lowest state was then solved again, in every functional, with a free spin and a search for lower electronic states. A charge counts only if it stays at the defect. Its periodic images are removed by this study's own solution of Komsa and Pasquarello's model, with a Gaussian charge and a fitted dipole between layers of calculated permittivity, lined up at the far atoms. As a check, HSE06 relaxed each state again in a cell of twice the area, without that search. A layer's band edges are calculated apart, in the same functional on a k-mesh, and lined up by the potential at its inner atoms. They are the bulk material's, and lack a thin layer's confinement, though a monolayer's are those of the lone sheet. A crystal's have r²SCAN's shift from spin–orbit coupling, which nothing else has, and a glass's lie in the tails of its bands. No energy has vibrations or temperature.", "known_errors": "Against 10 measured levels of dangling bonds at Si and SiC under SiO₂, HSE06 was 0.58 eV off on average (28% of the gap). That failed our check, as it did no better between like cases than predicting no change. On Si its +1/0 levels were on average 0.31 eV too low (28%), and its 0/−1 levels 0.13 eV too high (12%). On SiC those of a C adatom over a second-layer C, which may not be the measured centre, were 2.01 eV too high (62%). On the hollow site, which was tried afterwards, its +1/0 level was 0.43 eV too low (13%), and its 0/−1 level 0.92 eV too high (28%). Against 46 measured levels of main-group defects in bulk crystals, placed in the middle of such stacks' channels, HSE06 gave a value for 43, and was 0.13 eV off on average (7% of the gap). That missed our marks, but beat predicting no change between like cases. Against 24 measured levels of transition metals placed likewise, HSE06 was 0.18 eV off on average (13% of the gap). That passed our check. Against 9 measured levels in insulators, which are less surely assigned, HSE06 gave a value for 7, and was 0.54 eV off on average (8% of the insulator's calculated gap), mostly too low. That missed our marks, but beat predicting no change between like cases. Against 36 measured valence offsets at insulators, HSE06 was 0.73 eV off on average (36% of their size), mostly too low. That missed our marks, but beat predicting no change between like cases. HSE06's isotropic hyperfine couplings were a median of 22% from 9 measured ones. That missed our marks, but beat predicting no change between like cases. A 4×4 k-mesh moved r²SCAN's formation energies of seven defects by up to 0.03 eV (about 1%) in a stack on Si that is 12 Å wide, and a Si vacancy's by 0.18 eV (about 5%) in one of 11 Å. The search for forms had one round unless the method says two, and it can miss a lower one, above all in a glass. After one round, a harder search put some charge over 0.1 eV lower in r²SCAN in 18 of 70 random defects, by 0.55 eV on average (19% of those formation energies) and up to 1.3. After two, a third round did so in 8 of 50 others, by 0.47 eV on average (23% of those formation energies) and up to 1.0. A state with fewer than two unpaired electrons had our DFT code's light search for lower electronic states, and its standard one lowered none of 180 such states. In 139 defects, VASP's r²SCAN levels on the same structures differed by 0.02 eV on average (0.8% of the first layer's HSE06 gap).", "conventions": "Edges, levels and orbitals count from each functional's own valence edge of 4H-SiC, where that layer comes nearest to the defect. A formation energy has the Fermi level there, and exchanges atoms with graphite. A solid element has its r²SCAN structure, a dense k-mesh, and no spin unless it's Cr, Mn, Fe, Co or Ni. Atoms keep their numbers in the clean stack. The near atoms' places count from the defect's centre, with z across the layers. Each is at its periodic image nearest that, so a bond may cross the cell's edge. An IAO charge is an atom's charge in our DFT code's intrinsic atomic orbitals. A distortion includes any shift of whole layers against each other, which so small a cell can exaggerate.", "the_site_in_the_clean_stack_in_HSE06": {"atoms": [{"atom": "C93", "bonds_angstrom": ["Si 1.859", "Si 1.871", "Si 1.873", "Si 1.895"], "bond_angles_degrees": [108.5, 108.7, 108.8, 110.0, 110.0, 110.8], "iao_charge": -1.07}], "distances_between_its_neighbours_angstrom": [3.03, 3.03, 3.05, 3.08, 3.08, 3.09]}, "band_edges_eV": {"HSE06": {"4H-SiC": {"valence": 0.0, "conduction": 3.13}, "amorphous SiO₂": {"valence": -2.16, "conduction": 5.32}}, "HISS": {"4H-SiC": {"valence": 0.0, "conduction": 3.67}, "amorphous SiO₂": {"valence": -2.49, "conduction": 6.05}}, "TASK": {"4H-SiC": {"valence": 0.0, "conduction": 2.96}, "amorphous SiO₂": {"valence": -1.97, "conduction": 6.53}}, "r²SCAN": {"4H-SiC": {"valence": 0.0, "conduction": 2.6}, "amorphous SiO₂": {"valence": -1.73, "conduction": 4.63}}, "G₀W₀ from HSE06, in the bulk crystal, on HSE06's scale, with no like correction to the defect's levels": {"known_error": "G₀W₀'s edges aren't shown to be better than the hybrids'. It has no vertex terms or vibrations, its gap of Si is 1.41 eV, or 26% over the 1.12 measured at room temperature, and a start from r²SCAN made seven crystals' gaps 6 to 15% narrower.", "4H-SiC": {"valence": -0.68, "conduction": 3.01}}}, "lowest held charges as the Fermi level rises through the gap of 4H-SiC": {"HSE06": ["+2", "+1", "0", "−1", "−2"], "HISS": ["+2", "+1", "0", "−1", "−2"], "TASK": ["+2", "+1", "0", "−2"], "r²SCAN": ["+2", "+1", "0", "−1", "−2"]}, "charge_transition_levels": [{"charges": "+2/+1", "eV": {"HSE06": 1.48, "HISS": 1.8, "TASK": 1.3, "r²SCAN": 1.08}, "against 4H-SiC": {"in the gap": ["HSE06", "HISS", "TASK", "r²SCAN"]}, "in_HSE06": {"both_charges_can_be_the_lowest": true, "mass_weighted_distortion_angstrom_root_u": 1.7, "from the edges of 4H-SiC, eV": {"over_valence": 1.48, "under_conduction": 1.66}, "from the edges of amorphous SiO₂, eV": {"over_valence": 3.64, "under_conduction": 3.84}, "at the fixed atoms of charge +2": {"vertical_level_eV": 1.88, "relaxation_energy_eV": 0.4}, "at the fixed atoms of charge +1": {"vertical_level_eV": 0.94, "relaxation_energy_eV": 0.54}, "eV in a cell of twice the area": 1.47}}, {"charges": "+1/0", "eV": {"HSE06": 1.67, "HISS": 2.04, "TASK": 1.46, "r²SCAN": 1.41}, "against 4H-SiC": {"in the gap": ["HSE06", "HISS", "TASK", "r²SCAN"]}, "in_HSE06": {"both_charges_can_be_the_lowest": true, "from the edges of 4H-SiC, eV": {"over_valence": 1.67, "under_conduction": 1.46}, "from the edges of amorphous SiO₂, eV": {"over_valence": 3.83, "under_conduction": 3.64}, "at the fixed atoms of charge +1": {"vertical_level_eV": 2.36, "relaxation_energy_eV": 0.68}, "at the fixed atoms of charge 0": {"vertical_level_eV": 0.94, "relaxation_energy_eV": 0.74}, "eV in a cell of twice the area": 1.71}}, {"charges": "0/−1", "eV": {"HSE06": 2.66, "HISS": 3.04, "TASK": 2.45, "r²SCAN": 2.2}, "against 4H-SiC": {"in the gap": ["HSE06", "HISS", "TASK", "r²SCAN"]}, "in_HSE06": {"both_charges_can_be_the_lowest": true, "mass_weighted_distortion_angstrom_root_u": 3.0, "from the edges of 4H-SiC, eV": {"over_valence": 2.66, "under_conduction": 0.48}, "from the edges of amorphous SiO₂, eV": {"over_valence": 4.81, "under_conduction": 2.66}, "at the fixed atoms of charge 0": {"vertical_level_eV": 3.2, "relaxation_energy_eV": 0.54}, "at the fixed atoms of charge −1": {"vertical_level_eV": 1.98, "relaxation_energy_eV": 0.67}, "eV in a cell of twice the area": 2.61}}, {"charges": "−1/−2", "eV": {"HSE06": 2.74, "HISS": 3.13, "TASK": 2.4, "r²SCAN": 2.37}, "against 4H-SiC": {"in the gap": ["HSE06", "HISS", "TASK", "r²SCAN"]}, "in_HSE06": {"both_charges_can_be_the_lowest": true, "mass_weighted_distortion_angstrom_root_u": 2.6, "note": "The two charges differ in their bonds, so the distortion and any relaxation energy include that rebonding, which may have a barrier.", "from the edges of 4H-SiC, eV": {"over_valence": 2.74, "under_conduction": 0.39}, "from the edges of amorphous SiO₂, eV": {"over_valence": 4.9, "under_conduction": 2.57}, "at the fixed atoms of charge −1": {"vertical_level_eV": 3.38, "relaxation_energy_eV": 0.64}, "at the fixed atoms of charge −2": {"vertical_level_eV": 2.26, "relaxation_energy_eV": 0.48}, "eV in a cell of twice the area": 2.73}}], "U = E(q+1) + E(q−1) − 2E(q), in eV, by q": {"+1": {"HSE06": 0.19, "HISS": 0.25, "TASK": 0.16, "r²SCAN": 0.32}, "0": {"HSE06": 0.98, "HISS": 0.99, "TASK": 0.99, "r²SCAN": 0.79}, "−1": {"HSE06": 0.08, "HISS": 0.09, "TASK": -0.05, "r²SCAN": 0.17}}, "charge_states": [{"charge": "+2", "formation_energy_eV": {"HSE06": 1.53, "HISS": 1.31, "r²SCAN": 2.29}, "in_HSE06": {"net_spin_moment_mu_B": 0, "atoms": [{"atom": "Si106", "bonds_angstrom": {"C127": 1.838, "C124": 1.846, "C108": 1.86}, "bond_angles_degrees": [110.9, 111.9, 112.2], "iao_charge": 0.87, "iao_charge_in_the_clean_stack": 1.08}, {"atom": "Si81", "bonds_angstrom": {"C62": 1.838, "C94": 1.847, "C83": 1.849}, "bond_angles_degrees": [112.8, 113.1, 113.3], "iao_charge": 0.92, "iao_charge_in_the_clean_stack": 1.07}, {"atom": "Si74", "bonds_angstrom": {"C61": 1.839, "C90": 1.847, "C76": 1.85}, "bond_angles_degrees": [112.9, 113.4, 113.6], "iao_charge": 0.92, "iao_charge_in_the_clean_stack": 1.07}, {"atom": "Si91", "bonds_angstrom": {"C112": 1.827, "C87": 1.833, "C80": 1.834}, "bond_angles_degrees": [113.4, 113.8, 115.0], "iao_charge": 0.96, "iao_charge_in_the_clean_stack": 1.06}], "distances_across_the_defect_angstrom": {"Si106–Si81": 3.15, "Si106–Si74": 3.16, "Si106–Si91": 3.24, "Si81–Si74": 3.28, "Si81–Si91": 3.31, "Si74–Si91": 3.33}, "largest_move_of_a_host_atom_angstrom": {"within 5 Å": 0.16, "beyond": 0.03}, "localised_orbitals": [{"eV": 1.74, "spin": "both", "filling": 0.0, "share_on_the_near_atoms": 0.69, "largest_shares": {"Si91": 0.28, "Si106": 0.07, "Si81": 0.06, "Si74": 0.05}}, {"eV": 2.05, "spin": "both", "filling": 0.0, "share_on_the_near_atoms": 0.74, "largest_shares": {"Si74": 0.23, "Si81": 0.19, "Si106": 0.06, "C90": 0.05}}, {"eV": 2.37, "spin": "both", "filling": 0.0, "share_on_the_near_atoms": 0.72, "largest_shares": {"Si106": 0.24, "Si81": 0.13, "Si74": 0.1, "C62": 0.04}}], "included_correction_for_periodic_images_eV": 0.33, "near_atoms_angstrom": {"Si106": [0.01, 0.66, 1.79], "Si81": [1.63, 0.67, -0.91], "Si74": [-1.65, 0.67, -0.9], "Si91": [0.0, -2.06, 0.03], "C124": [-1.53, -0.04, 2.54], "C127": [1.52, -0.02, 2.59], "C62": [1.5, 0.0, -2.61], "C61": [-1.52, 0.0, -2.61], "C76": [-1.52, 2.52, -0.82], "C83": [1.52, 2.51, -0.85], "C80": [-1.54, -2.51, -0.85], "C87": [1.55, -2.51, -0.85], "C94": [3.07, -0.01, 0.03], "C90": [-3.09, -0.01, 0.04], "C108": [0.02, 2.52, 1.81], "C112": [0.01, -2.53, 1.79], "Si60": [1.54, -1.9, -2.63]}}, "change of HSE06's formation energy in a cell of twice the area, eV": 0.01}, {"charge": "+1", "formation_energy_eV": {"HSE06": 3.01, "HISS": 3.11, "r²SCAN": 3.38}, "in_HSE06": {"net_spin_moment_mu_B": 1, "atoms": [{"atom": "Si106", "bonds_angstrom": {"C127": 1.854, "C108": 1.868, "C124": 1.893}, "bond_angles_degrees": [107.4, 108.9, 110.7], "iao_charge": 0.81, "iao_charge_in_the_clean_stack": 1.08}, {"atom": "Si81", "bonds_angstrom": {"C83": 1.853, "C94": 1.866, "C62": 1.889}, "bond_angles_degrees": [108.4, 109.9, 113.6], "iao_charge": 0.83, "iao_charge_in_the_clean_stack": 1.07}, {"atom": "Si74", "bonds_angstrom": {"C61": 1.845, "C90": 1.851, "C76": 1.872}, "bond_angles_degrees": [111.7, 111.8, 111.8], "iao_charge": 0.93, "iao_charge_in_the_clean_stack": 1.07}, {"atom": "Si91", "bonds_angstrom": {"C80": 1.853, "C112": 1.862, "C87": 1.874}, "bond_angles_degrees": [108.9, 112.8, 113.4], "iao_charge": 0.73, "iao_charge_in_the_clean_stack": 1.06}], "distances_across_the_defect_angstrom": {"Si106–Si81": 2.9, "Si106–Si74": 3.05, "Si74–Si91": 3.16, "Si106–Si91": 3.16, "Si81–Si74": 3.17, "Si81–Si91": 3.25}, "largest_move_of_a_host_atom_angstrom": {"within 5 Å": 0.11, "beyond": 0.06}, "hirshfeld_spins": {"Si91": 0.28, "Si81": 0.13, "Si106": 0.11, "C80": 0.05}, "hyperfine_couplings_MHz": [{"atom": "Si91", "isotope": "Si-29", "isotropic": -282.3, "principal_values": [-369.9, -239.1, -237.9]}, {"atom": "Si81", "isotope": "Si-29", "isotropic": -99.5, "principal_values": [-132.4, -84.0, -82.1]}, {"atom": "Si106", "isotope": "Si-29", "isotropic": -62.6, "principal_values": [-83.7, -53.0, -51.3]}, {"atom": "C80", "isotope": "C-13", "isotropic": 19.7, "principal_values": [14.6, 14.8, 29.8]}], "localised_orbitals": [{"eV": 1.08, "spin": "up", "filling": 1.0, "share_on_the_near_atoms": 0.77, "largest_shares": {"Si91": 0.24, "Si81": 0.12, "Si106": 0.1, "C80": 0.06}}, {"eV": 2.29, "spin": "up", "filling": 0.0, "share_on_the_near_atoms": 0.74, "largest_shares": {"Si74": 0.27, "Si91": 0.08, "Si81": 0.08, "Si106": 0.06}}, {"eV": 2.3, "spin": "down", "filling": 0.0, "share_on_the_near_atoms": 0.73, "largest_shares": {"Si81": 0.14, "Si91": 0.14, "Si74": 0.11, "Si106": 0.1}}, {"eV": 2.47, "spin": "down", "filling": 0.0, "share_on_the_near_atoms": 0.7, "largest_shares": {"Si74": 0.19, "Si91": 0.16, "Si106": 0.06, "Si81": 0.05}}], "included_correction_for_periodic_images_eV": 0.08, "near_atoms_angstrom": {"Si106": [0.07, 0.69, 1.68], "Si81": [1.57, 0.7, -0.8], "Si74": [-1.6, 0.61, -0.87], "Si91": [-0.06, -2.0, 0.01], "C124": [-1.49, -0.02, 2.49], "C62": [1.48, 0.01, -2.56], "C127": [1.53, -0.01, 2.58], "C61": [-1.53, -0.02, -2.6], "C76": [-1.51, 2.48, -0.82], "C87": [1.53, -2.52, -0.84], "C94": [3.08, 0.0, 0.04], "C90": [-3.09, -0.02, 0.03], "C83": [1.54, 2.56, -0.86], "C112": [0.01, -2.55, 1.79], "C108": [0.03, 2.55, 1.83], "C80": [-1.58, -2.57, -0.87], "Si60": [1.52, -1.89, -2.6]}}, "change of HSE06's formation energy in a cell of twice the area, eV": 0.0}, {"charge": "0", "formation_energy_eV": {"HSE06": 4.69, "HISS": 5.15, "r²SCAN": 4.78}, "in_HSE06": {"net_spin_moment_mu_B": 0, "atoms": [{"atom": "Si106", "bonds_angstrom": {"C127": 1.858, "C108": 1.877, "C124": 1.968, "Si81": 2.625}, "bond_angles_degrees": [95.3, 98.5, 104.2, 104.3, 111.6, 141.7], "iao_charge": 0.74, "iao_charge_in_the_clean_stack": 1.08}, {"atom": "Si81", "bonds_angstrom": {"C83": 1.868, "C94": 1.873, "C62": 1.972, "Si106": 2.625}, "bond_angles_degrees": [95.5, 95.8, 104.7, 104.9, 113.9, 141.6], "iao_charge": 0.74, "iao_charge_in_the_clean_stack": 1.07}, {"atom": "Si74", "bonds_angstrom": {"C61": 1.864, "C90": 1.865, "C76": 1.978}, "bond_angles_degrees": [105.4, 105.8, 111.4], "iao_charge": 0.78, "iao_charge_in_the_clean_stack": 1.07}, {"atom": "Si91", "bonds_angstrom": {"C80": 1.851, "C112": 1.911, "C87": 1.919}, "bond_angles_degrees": [101.5, 111.1, 111.9], "iao_charge": 0.7, "iao_charge_in_the_clean_stack": 1.06}], "distances_across_the_defect_angstrom": {"Si106–Si81": 2.62, "Si74–Si91": 2.77, "Si106–Si74": 3.02, "Si81–Si74": 3.1, "Si106–Si91": 3.11, "Si81–Si91": 3.15}, "new_bonds_angstrom": {"Si81–Si106": 2.62}, "largest_move_of_a_host_atom_angstrom": {"within 5 Å": 0.26, "beyond": 0.09}, "localised_orbitals": [{"eV": 1.09, "spin": "both", "filling": 1.0, "share_on_the_near_atoms": 0.79, "largest_shares": {"Si91": 0.14, "Si81": 0.12, "Si106": 0.12, "Si74": 0.11}}, {"eV": 3.07, "spin": "both", "filling": 0.0, "share_on_the_near_atoms": 0.66, "largest_shares": {"Si74": 0.18, "Si91": 0.14, "C76": 0.06, "Si106": 0.06}}, {"eV": 3.61, "spin": "both", "filling": 0.0, "share_on_the_near_atoms": 0.57, "largest_shares": {"Si81": 0.14, "Si106": 0.12, "Si74": 0.07, "C62": 0.06}}], "included_correction_for_periodic_images_eV": 0.0, "near_atoms_angstrom": {"Si106": [0.21, 0.72, 1.61], "Si74": [-1.53, 0.41, -0.84], "Si81": [1.54, 0.72, -0.65], "Si91": [-0.16, -1.87, -0.06], "C124": [-1.43, 0.01, 2.44], "C62": [1.46, 0.02, -2.49], "C76": [-1.47, 2.38, -0.8], "C87": [1.49, -2.48, -0.83], "C112": [0.0, -2.5, 1.74], "C127": [1.59, 0.0, 2.62], "C61": [-1.57, -0.06, -2.64], "C94": [3.12, 0.01, 0.06], "C90": [-3.13, -0.06, 0.02], "C83": [1.57, 2.58, -0.84], "C108": [0.07, 2.58, 1.85], "C80": [-1.63, -2.62, -0.9], "Si60": [1.5, -1.87, -2.59]}}, "change of HSE06's formation energy in a cell of twice the area, eV": 0.04, "higher_forms_without_the_electronic_search": {"HSE06": [{"eV_higher": 0.24, "net_spin_moment_mu_B": 2}], "r²SCAN": [{"eV_higher": 0.06, "net_spin_moment_mu_B": 0, "new_bonds_angstrom": {"Si74–Si106": 2.64}}, {"eV_higher": 0.12, "net_spin_moment_mu_B": 2}, {"eV_higher": 0.3, "net_spin_moment_mu_B": 0}]}}, {"charge": "−1", "formation_energy_eV": {"HSE06": 7.34, "HISS": 8.19, "r²SCAN": 6.98}, "in_HSE06": {"net_spin_moment_mu_B": 1, "atoms": [{"atom": "Si106", "bonds_angstrom": {"C127": 1.931, "C108": 1.96, "C124": 2.014, "Si81": 2.476}, "bond_angles_degrees": [95.7, 98.5, 98.8, 99.4, 103.2, 153.6], "iao_charge": 0.7, "iao_charge_in_the_clean_stack": 1.08}, {"atom": "Si81", "bonds_angstrom": {"C83": 1.882, "C94": 1.884, "C62": 1.969, "Si106": 2.476}, "bond_angles_degrees": [98.8, 99.5, 103.6, 104.0, 114.3, 136.9], "iao_charge": 0.7, "iao_charge_in_the_clean_stack": 1.07}, {"atom": "Si74", "bonds_angstrom": {"C90": 1.874, "C61": 1.904, "C76": 1.924}, "bond_angles_degrees": [106.5, 107.7, 110.6], "iao_charge": 0.7, "iao_charge_in_the_clean_stack": 1.07}, {"atom": "Si91", "bonds_angstrom": {"C112": 1.89, "C80": 1.895, "C87": 1.92}, "bond_angles_degrees": [105.6, 109.2, 109.6], "iao_charge": 0.54, "iao_charge_in_the_clean_stack": 1.06}], "distances_across_the_defect_angstrom": {"Si106–Si81": 2.48, "Si106–Si74": 2.74, "Si106–Si91": 2.83, "Si74–Si91": 3.01, "Si81–Si74": 3.1, "Si81–Si91": 3.14}, "new_bonds_angstrom": {"Si81–Si106": 2.48}, "largest_move_of_a_host_atom_angstrom": {"within 5 Å": 0.39, "beyond": 0.09}, "hirshfeld_spins": {"Si74": 0.23, "Si91": 0.14, "Si106": 0.12, "Si81": 0.06}, "hyperfine_couplings_MHz": [{"atom": "Si74", "isotope": "Si-29", "isotropic": -342.3, "principal_values": [-414.8, -307.8, -304.2]}, {"atom": "Si91", "isotope": "Si-29", "isotropic": -192.3, "principal_values": [-232.9, -172.3, -171.6]}, {"atom": "C76", "isotope": "C-13", "isotropic": 46.5, "principal_values": [40.8, 41.2, 57.5]}, {"atom": "Si81", "isotope": "Si-29", "isotropic": -35.5, "principal_values": [-42.7, -32.4, -31.4]}], "localised_orbitals": [{"eV": 1.82, "spin": "up", "filling": 1.0, "share_on_the_near_atoms": 0.79, "largest_shares": {"Si81": 0.16, "Si91": 0.14, "Si106": 0.11, "Si74": 0.09}}, {"eV": 2.02, "spin": "down", "filling": 1.0, "share_on_the_near_atoms": 0.79, "largest_shares": {"Si91": 0.17, "Si81": 0.14, "Si106": 0.11, "Si74": 0.08}}, {"eV": 2.09, "spin": "up", "filling": 1.0, "share_on_the_near_atoms": 0.78, "largest_shares": {"Si74": 0.19, "Si91": 0.17, "Si106": 0.1, "C76": 0.06}}, {"eV": 3.3, "spin": "down", "filling": 0.0, "share_on_the_near_atoms": 0.71, "largest_shares": {"Si74": 0.2, "Si91": 0.12, "Si106": 0.09, "C76": 0.05}}, {"eV": 4.03, "spin": "up", "filling": 0.0, "share_on_the_near_atoms": 0.38, "largest_shares": {"Si106": 0.07, "Si81": 0.06, "Si74": 0.06, "C62": 0.03}}], "included_correction_for_periodic_images_eV": 0.08, "near_atoms_angstrom": {"Si106": [0.13, 0.6, 1.38], "Si81": [1.54, 0.72, -0.65], "Si74": [-1.56, 0.59, -0.77], "Si91": [-0.06, -1.89, 0.05], "C124": [-1.46, -0.04, 2.44], "C62": [1.47, 0.02, -2.49], "C127": [1.53, -0.04, 2.55], "C61": [-1.55, -0.01, -2.58], "C76": [-1.54, 2.51, -0.84], "C87": [1.53, -2.52, -0.82], "C108": [0.04, 2.51, 1.79], "C80": [-1.58, -2.57, -0.85], "C94": [3.14, 0.0, 0.04], "C90": [-3.14, -0.02, 0.02], "C83": [1.57, 2.59, -0.87], "C112": [0.01, -2.59, 1.8], "Si60": [1.51, -1.87, -2.56]}}, "change of HSE06's formation energy in a cell of twice the area, eV": 0.0}, {"charge": "−2", "formation_energy_eV": {"HSE06": 10.08, "HISS": 11.32, "r²SCAN": 9.35}, "in_HSE06": {"net_spin_moment_mu_B": 0, "atoms": [{"atom": "Si106", "bonds_angstrom": {"C127": 2.079, "C124": 2.079, "C108": 2.143, "Si81": 2.411, "Si74": 2.419, "Si91": 2.51}, "iao_charge": 0.54, "iao_charge_in_the_clean_stack": 1.08}, {"atom": "Si81", "bonds_angstrom": {"C94": 1.89, "C83": 1.897, "C62": 1.955, "Si106": 2.411}, "bond_angles_degrees": [101.2, 102.3, 104.3, 104.4, 113.7, 131.2], "iao_charge": 0.64, "iao_charge_in_the_clean_stack": 1.07}, {"atom": "Si74", "bonds_angstrom": {"C90": 1.894, "C76": 1.901, "C61": 1.957, "Si106": 2.419}, "bond_angles_degrees": [100.5, 102.8, 104.1, 105.0, 113.4, 131.2], "iao_charge": 0.62, "iao_charge_in_the_clean_stack": 1.07}, {"atom": "Si91", "bonds_angstrom": {"C112": 1.874, "C87": 1.926, "C80": 1.928, "Si106": 2.51}, "bond_angles_degrees": [91.1, 106.5, 108.1, 108.4, 120.1, 120.4], "iao_charge": 0.55, "iao_charge_in_the_clean_stack": 1.06}], "distances_across_the_defect_angstrom": {"Si106–Si81": 2.41, "Si106–Si74": 2.42, "Si106–Si91": 2.51, "Si81–Si74": 3.11, "Si81–Si91": 3.12, "Si74–Si91": 3.12}, "new_bonds_angstrom": {"Si74–Si106": 2.42, "Si81–Si106": 2.41, "Si91–Si106": 2.51}, "largest_move_of_a_host_atom_angstrom": {"within 5 Å": 0.65, "beyond": 0.1}, "localised_orbitals": [{"eV": 2.3, "spin": "both", "filling": 1.0, "share_on_the_near_atoms": 0.77, "largest_shares": {"Si91": 0.22, "Si106": 0.12, "C108": 0.09, "Si81": 0.07}}, {"eV": 2.42, "spin": "both", "filling": 1.0, "share_on_the_near_atoms": 0.79, "largest_shares": {"Si74": 0.17, "Si81": 0.15, "Si106": 0.13, "C127": 0.07}}], "included_correction_for_periodic_images_eV": 0.32, "near_atoms_angstrom": {"Si106": [0.01, 0.43, 1.13], "Si81": [1.55, 0.7, -0.7], "Si74": [-1.56, 0.7, -0.69], "Si91": [0.0, -1.88, 0.14], "C124": [-1.51, -0.09, 2.46], "C127": [1.49, -0.07, 2.5], "C62": [1.5, 0.03, -2.53], "C61": [-1.52, 0.03, -2.53], "C108": [0.02, 2.48, 1.76], "C80": [-1.54, -2.52, -0.82], "C87": [1.55, -2.52, -0.81], "C76": [-1.57, 2.59, -0.86], "C83": [1.57, 2.59, -0.89], "C94": [3.15, -0.01, 0.02], "C90": [-3.16, -0.01, 0.02], "C112": [0.01, -2.65, 1.85], "Si60": [1.53, -1.87, -2.55]}}, "change of HSE06's formation energy in a cell of twice the area, eV": -0.01, "higher_forms_without_the_electronic_search": {"r²SCAN": [{"eV_higher": 0.23, "net_spin_moment_mu_B": 0, "new_bonds_angstrom": {"Si74–Si81": 2.46, "Si81–Si91": 2.55, "Si81–Si106": 2.37}}, {"eV_higher": 0.28, "net_spin_moment_mu_B": 0, "new_bonds_angstrom": {"Si74–Si81": 2.44, "Si74–Si91": 2.54, "Si74–Si106": 2.38}}, {"eV_higher": 1.37, "net_spin_moment_mu_B": 0, "new_bonds_angstrom": {"Si74–Si91": 2.41, "Si81–Si91": 2.41, "Si91–Si106": 2.41}}]}}], "to_add_to_HSE06's_formation_energies_eV": {"with C from 4H-SiC that is in equilibrium with the element Si": -0.55}, "charges_tried_and_not_held": {"r²SCAN": {"+4": "a hole lay in the stack's own filled states, wholly or in part", "+3": "a hole lay in the stack's own filled states, wholly or in part"}}, "agreement_of_the_functionals": {"formation_energies_of_one_sign": "5 of 5"}, "run_times": ["r²SCAN relaxation in our DFT code, 60 runs (264 to 265 atoms): 40 to 1,761 s each on 16 vCPUs (AMD EPYC, Intel Xeon, Intel Xeon 6975P-C, Intel Xeon Platinum 8259CL).", "search of the defect's forms with the learned potential PET-MAD, 2 runs (264 atoms): 512 to 596 s each on 16 vCPUs (AMD EPYC).", "r²SCAN single point with a search for lower states in our DFT code, 6 runs (264 to 265 atoms): 95 to 396 s each on 16 vCPUs (AMD EPYC, Intel Xeon, Intel Xeon 6975P-C).", "r²SCAN rough single points on the proposed forms in our DFT code, 4 runs (264 atoms): 75 to 162 s each on 16 vCPUs (AMD EPYC, Intel Xeon).", "relaxations with a learned potential, and not DFT, 10 runs (264 atoms): 6 to 16 s each on one shared H100.", "HSE06 relaxation in our DFT code, 7 runs (264 to 265 atoms): 244 to 1,313 s each on 16 vCPUs (AMD EPYC, AMD EPYC 9755, Intel Xeon).", "HSE06 single point with a search for lower states in our DFT code (265 atoms): 29 s on one H200.", "HSE06 single point with a search for lower states in our DFT code, 12 runs (264 atoms): 397 to 4,697 s each on 32 vCPUs (AMD EPYC, AMD EPYC 9755, Intel Xeon).", "HISS single point with a search for lower states in our DFT code, 5 runs (264 atoms): 450 to 924 s each on 32 vCPUs (AMD EPYC, AMD EPYC 9755, Intel Xeon).", "HISS single point with a search for lower states in our DFT code (265 atoms): 60 s on one H100.", "TASK single point with a search for lower states in our DFT code, 6 runs (264 to 265 atoms): 78 to 342 s each on 16 vCPUs (AMD EPYC, AMD EPYC 9755, Intel Xeon, Intel Xeon Platinum 8488C).", "HSE06 single point with a search for lower states in our DFT code (264 atoms): 44 s on one H100.", "HSE06 relaxation in our DFT code, 2 runs (529 to 530 atoms): 26 to 31 s each on one H100.", "HSE06 relaxation in our DFT code, 2 runs (529 atoms): 539 to 1,553 s each on 32 vCPUs (AMD EPYC, Intel Xeon).", "HSE06 relaxation in our DFT code, 2 runs (529 atoms): 1,886 to 2,127 s each on 60 vCPUs (AMD EPYC)."]}